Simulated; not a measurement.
{"series": "Wet etching by water, with 3 further water molecules: Ge(SiH₃)–SiH₃, with OH or F on the centre", "what_changes": "the number of F groups on the centre", "about": "These values are gathered from the members' own records, and the series may have further members that aren't given here. A pair of members is compared in the methods that have both. The methods disagree on it if two put it in opposite orders, each by more than any stated margin, and it's otherwise too close to tell if one is within that margin. Signs are counted likewise. A percentage is null where the mean size is within the margin. Agreement between methods doesn't show that they're right.", "quantities": [{"quantity": "the free-energy barrier at 25 °C, in kJ/mol, as the largest rise from the separate reactants, their complex or an intermediate", "methods_and_checks": ["Each cluster is a free molecule, whose name gives the bond that breaks after a dash, or as atoms 1 and 2 of its SMILES, and one step's rate isn't a film's etch rate. The functionals' values are def2-TZVPD single points by PySCF 2.15.1, in SMD water unless another continuum is named, on B3LYP-D4's structures, which a learned potential proposed, and with B3LYP-D4's vibrations. Any CCSD(T) is Psi4 1.11's DLPNO, with MP2's correction to the basis limit and ωB97M-V's solvation. The separate reactants are the cluster alone, and the etchant with its waters, each at 1 mol/L but for water, which is pure. Every method's barrier is along the path whose top is the lowest found by ωB97M-V, though it may start from a minimum beside that path, and every method's highest free energy is on that same path, which needn't be the lowest by the other methods. These calculations missed their check against measurements. ωB97M-V's barriers are 13 kJ/mol (17%) off on average for molecules in water, and order 49 of 53 clearly different pairs rightly, but its differences are about as far off as the measured ones are large. Against films' etch rates it's 27 kJ/mol (30%) off for Si, Ge and their compounds, and 44 (54%) too low for metals' oxides. It orders only 24 of 35 clear pairs of films rightly, and wrongly makes nitride faster than silica in dilute HF, and Ge slower than Si in H₂O₂."], "members": [{"member": "Ge(SiH₃)(OH)₂–SiH₃", "note": "Associative.", "ωB97M-V": 159.4, "PBE0-D3(BJ)": 151.4, "r²SCAN-D4": 147.4, "LC-ωPBE-D3(BJ)": 170.8, "CCSD(T)": 174.9, "ωB97M-V in C-PCM": 165.3}, {"member": "Ge(SiH₃)(OH)F–SiH₃", "note": "Associative.", "ωB97M-V": 158.3, "PBE0-D3(BJ)": 150.5, "r²SCAN-D4": 148.2, "LC-ωPBE-D3(BJ)": 168.2, "ωB97M-V in C-PCM": 169.3}, {"member": "Ge(SiH₃)F₂–SiH₃", "note": "Direct.", "ωB97M-V": 161.0, "PBE0-D3(BJ)": 153.2, "r²SCAN-D4": 149.7, "LC-ωPBE-D3(BJ)": 170.6, "ωB97M-V in C-PCM": 172.1}], "agreement": {"margin": 4.0, "all methods": {"on_each_member's_sign": {"agree": 3, "disagree": 0}, "on_each_pair's_order": {"agree": 0, "disagree": 0, "too_close_to_tell": 3}}, "PBE0-D3(BJ) against ωB97M-V": {"on_each_member's_sign": {"agree": 3, "disagree": 0}, "on_each_pair's_order": {"agree": 0, "disagree": 0, "too_close_to_tell": 3}, "mean_difference": -7.87, "mean_absolute_difference_as_percent_of_the_mean_size": 4.9, "mean_absolute_difference_in_changes_between_members_as_percent_of_their_mean_size": null}, "r²SCAN-D4 against ωB97M-V": {"on_each_member's_sign": {"agree": 3, "disagree": 0}, "on_each_pair's_order": {"agree": 0, "disagree": 0, "too_close_to_tell": 3}, "mean_difference": -11.1, "mean_absolute_difference_as_percent_of_the_mean_size": 7.0, "mean_absolute_difference_in_changes_between_members_as_percent_of_their_mean_size": null}, "LC-ωPBE-D3(BJ) against ωB97M-V": {"on_each_member's_sign": {"agree": 3, "disagree": 0}, "on_each_pair's_order": {"agree": 0, "disagree": 0, "too_close_to_tell": 3}, "mean_difference": 10.3, "mean_absolute_difference_as_percent_of_the_mean_size": 6.5, "mean_absolute_difference_in_changes_between_members_as_percent_of_their_mean_size": null}, "ωB97M-V in C-PCM against ωB97M-V": {"on_each_member's_sign": {"agree": 3, "disagree": 0}, "on_each_pair's_order": {"agree": 0, "disagree": 0, "too_close_to_tell": 3}, "mean_difference": 9.33, "mean_absolute_difference_as_percent_of_the_mean_size": 5.8, "mean_absolute_difference_in_changes_between_members_as_percent_of_their_mean_size": null}}}, {"quantity": "the path's highest free energy above the separate reactants at 25 °C, in kJ/mol", "methods_and_checks": ["Each cluster is a free molecule, whose name gives the bond that breaks after a dash, or as atoms 1 and 2 of its SMILES, and one step's rate isn't a film's etch rate. The functionals' values are def2-TZVPD single points by PySCF 2.15.1, in SMD water unless another continuum is named, on B3LYP-D4's structures, which a learned potential proposed, and with B3LYP-D4's vibrations. Any CCSD(T) is Psi4 1.11's DLPNO, with MP2's correction to the basis limit and ωB97M-V's solvation. The separate reactants are the cluster alone, and the etchant with its waters, each at 1 mol/L but for water, which is pure. Every method's barrier is along the path whose top is the lowest found by ωB97M-V, though it may start from a minimum beside that path, and every method's highest free energy is on that same path, which needn't be the lowest by the other methods. These calculations missed their check against measurements. ωB97M-V's barriers are 13 kJ/mol (17%) off on average for molecules in water, and order 49 of 53 clearly different pairs rightly, but its differences are about as far off as the measured ones are large. Against films' etch rates it's 27 kJ/mol (30%) off for Si, Ge and their compounds, and 44 (54%) too low for metals' oxides. It orders only 24 of 35 clear pairs of films rightly, and wrongly makes nitride faster than silica in dilute HF, and Ge slower than Si in H₂O₂."], "members": [{"member": "Ge(SiH₃)(OH)₂–SiH₃", "ωB97M-V": 159.4, "PBE0-D3(BJ)": 151.4, "r²SCAN-D4": 147.4, "LC-ωPBE-D3(BJ)": 170.8, "CCSD(T)": 174.9, "ωB97M-V in C-PCM": 165.3}, {"member": "Ge(SiH₃)(OH)F–SiH₃", "ωB97M-V": 158.3, "PBE0-D3(BJ)": 150.5, "r²SCAN-D4": 148.2, "LC-ωPBE-D3(BJ)": 168.2, "ωB97M-V in C-PCM": 169.3}, {"member": "Ge(SiH₃)F₂–SiH₃", "ωB97M-V": 161.0, "PBE0-D3(BJ)": 153.2, "r²SCAN-D4": 149.7, "LC-ωPBE-D3(BJ)": 170.6, "ωB97M-V in C-PCM": 172.1}], "agreement": {"margin": 4.0, "all methods": {"on_each_member's_sign": {"agree": 3, "disagree": 0}, "on_each_pair's_order": {"agree": 0, "disagree": 0, "too_close_to_tell": 3}}, "PBE0-D3(BJ) against ωB97M-V": {"on_each_member's_sign": {"agree": 3, "disagree": 0}, "on_each_pair's_order": {"agree": 0, "disagree": 0, "too_close_to_tell": 3}, "mean_difference": -7.87, "mean_absolute_difference_as_percent_of_the_mean_size": 4.9, "mean_absolute_difference_in_changes_between_members_as_percent_of_their_mean_size": null}, "r²SCAN-D4 against ωB97M-V": {"on_each_member's_sign": {"agree": 3, "disagree": 0}, "on_each_pair's_order": {"agree": 0, "disagree": 0, "too_close_to_tell": 3}, "mean_difference": -11.1, "mean_absolute_difference_as_percent_of_the_mean_size": 7.0, "mean_absolute_difference_in_changes_between_members_as_percent_of_their_mean_size": null}, "LC-ωPBE-D3(BJ) against ωB97M-V": {"on_each_member's_sign": {"agree": 3, "disagree": 0}, "on_each_pair's_order": {"agree": 0, "disagree": 0, "too_close_to_tell": 3}, "mean_difference": 10.3, "mean_absolute_difference_as_percent_of_the_mean_size": 6.5, "mean_absolute_difference_in_changes_between_members_as_percent_of_their_mean_size": null}, "ωB97M-V in C-PCM against ωB97M-V": {"on_each_member's_sign": {"agree": 3, "disagree": 0}, "on_each_pair's_order": {"agree": 0, "disagree": 0, "too_close_to_tell": 3}, "mean_difference": 9.33, "mean_absolute_difference_as_percent_of_the_mean_size": 5.8, "mean_absolute_difference_in_changes_between_members_as_percent_of_their_mean_size": null}}}, {"quantity": "the free energy of the whole reaction with the neutral reagent, between separate molecules with no explicit water at 25 °C, in kJ/mol", "methods_and_checks": ["Each cluster is a free molecule, whose name gives the bond that breaks after a dash, or as atoms 1 and 2 of its SMILES, and one step's rate isn't a film's etch rate. The functionals' values are def2-TZVPD single points by PySCF 2.15.1, in SMD water unless another continuum is named, on B3LYP-D4's structures, which a learned potential proposed, and with B3LYP-D4's vibrations. Any CCSD(T) is Psi4 1.11's DLPNO, with MP2's correction to the basis limit and ωB97M-V's solvation. The separate reactants are the cluster alone, and the etchant with its waters, each at 1 mol/L but for water, which is pure.", "Against eight measured equilibria, ωB97M-V's net reactions are 28 kJ/mol (109%) too favourable for the four in which HF replaces a borate's OH, and 6 (47%) off on average for the rest."], "members": [{"member": "Ge(SiH₃)(OH)₂–SiH₃", "ωB97M-V": -41.9, "PBE0-D3(BJ)": -27.2, "r²SCAN-D4": -40.2, "LC-ωPBE-D3(BJ)": -33.3, "CCSD(T)": -37.3, "ωB97M-V in C-PCM": -43.0}, {"member": "Ge(SiH₃)(OH)F–SiH₃", "ωB97M-V": -42.1, "PBE0-D3(BJ)": -27.5, "r²SCAN-D4": -40.2, "LC-ωPBE-D3(BJ)": -34.1, "CCSD(T)": -37.8, "ωB97M-V in C-PCM": -43.2}, {"member": "Ge(SiH₃)F₂–SiH₃", "ωB97M-V": -40.2, "PBE0-D3(BJ)": -25.7, "r²SCAN-D4": -38.2, "LC-ωPBE-D3(BJ)": -32.5, "CCSD(T)": -36.2, "ωB97M-V in C-PCM": -41.7}], "agreement": {"margin": 4.0, "all methods": {"on_each_member's_sign": {"agree": 3, "disagree": 0}, "on_each_pair's_order": {"agree": 0, "disagree": 0, "too_close_to_tell": 3}}, "PBE0-D3(BJ) against ωB97M-V": {"on_each_member's_sign": {"agree": 3, "disagree": 0}, "on_each_pair's_order": {"agree": 0, "disagree": 0, "too_close_to_tell": 3}, "mean_difference": 14.6, "mean_absolute_difference_as_percent_of_the_mean_size": 35.3, "mean_absolute_difference_in_changes_between_members_as_percent_of_their_mean_size": null}, "r²SCAN-D4 against ωB97M-V": {"on_each_member's_sign": {"agree": 3, "disagree": 0}, "on_each_pair's_order": {"agree": 0, "disagree": 0, "too_close_to_tell": 3}, "mean_difference": 1.87, "mean_absolute_difference_as_percent_of_the_mean_size": 4.5, "mean_absolute_difference_in_changes_between_members_as_percent_of_their_mean_size": null}, "LC-ωPBE-D3(BJ) against ωB97M-V": {"on_each_member's_sign": {"agree": 3, "disagree": 0}, "on_each_pair's_order": {"agree": 0, "disagree": 0, "too_close_to_tell": 3}, "mean_difference": 8.1, "mean_absolute_difference_as_percent_of_the_mean_size": 19.6, "mean_absolute_difference_in_changes_between_members_as_percent_of_their_mean_size": null}, "CCSD(T) against ωB97M-V": {"on_each_member's_sign": {"agree": 3, "disagree": 0}, "on_each_pair's_order": {"agree": 0, "disagree": 0, "too_close_to_tell": 3}, "mean_difference": 4.3, "mean_absolute_difference_as_percent_of_the_mean_size": 10.4, "mean_absolute_difference_in_changes_between_members_as_percent_of_their_mean_size": null}, "ωB97M-V in C-PCM against ωB97M-V": {"on_each_member's_sign": {"agree": 3, "disagree": 0}, "on_each_pair's_order": {"agree": 0, "disagree": 0, "too_close_to_tell": 3}, "mean_difference": -1.23, "mean_absolute_difference_as_percent_of_the_mean_size": 3.0, "mean_absolute_difference_in_changes_between_members_as_percent_of_their_mean_size": null}}}]}